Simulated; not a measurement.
{"series": "dissociative adsorption, as the cover of the other sites changes (reaction: SnH₄(g) → SnH₃* + H*; crystal: Ge; face: (001)-2×1; at the two atoms of one dimer (bare Ge and bare Sn))", "what_changes": "the cover of the other sites", "about": "These values are gathered from the members' own records, and the series may have further members that aren't given here. A pair of members is compared in the methods that have both. The methods disagree on it if two put it in opposite orders, each by more than any stated margin, and it's otherwise too close to tell if one is within that margin. Signs are counted likewise. A percentage is null where the mean size is within the margin. Agreement between methods doesn't show that they're right.", "quantities": [{"quantity": "the adsorption energy, in eV", "methods_and_checks": [{"for": ["H"], "about": "Plane-wave PAW DFT on slabs in the DFT code, with no zero-point terms. A learned potential proposed the structures, r²SCAN+rVV10 converged them, and any other method is a single point on those. This sort of step missed our check against measurements. Against 3 measured activation energies of hydrides' and HCl's sticking on Si(001) and Ge(001), with zero-point terms added and the lowest of our mechanisms for each, r²SCAN+rVV10 was off by 0.33 eV on average (98% of their mean size), and too low in each. On the same structures the error was 0.26 eV (77%) in HSE06-D3(BJ), 0.21 eV (62%) in rev-vdW-DF2, 0.19 eV (57%) in RPBE. An apparent activation energy of sticking is only a rough measure of the saddle's energy from the gas. RPBE has no dispersion term, so can put a state that dispersion binds, as it does a large adsorbed molecule, far too high. The methods' agreement is therefore also counted without it. A value “on a cluster” is a hybrid's on the slab, corrected to the named method on a cluster that is cut from it, and so isn't independent of that hybrid's."}, {"for": ["none"], "about": "Plane-wave PAW DFT on slabs in the DFT code, with no zero-point terms. A learned potential proposed the structures, r²SCAN+rVV10 converged them, and any other method is a single point on those. This sort of step missed our check against measurements. Against 3 measured activation energies of hydrides' and HCl's sticking on Si(001) and Ge(001), with zero-point terms added and the lowest of our mechanisms for each, r²SCAN+rVV10 was off by 0.33 eV on average (98% of their mean size), and too low in each. On the same structures the error was 0.26 eV (77%) in HSE06-D3(BJ), 0.21 eV (62%) in rev-vdW-DF2, 0.19 eV (57%) in RPBE. An apparent activation energy of sticking is only a rough measure of the saddle's energy from the gas. RPBE has no dispersion term, so can put a state that dispersion binds, as it does a large adsorbed molecule, far too high. The methods' agreement is therefore also counted without it."}], "members": [{"member": "H", "r²SCAN+rVV10": -0.55, "HSE06-D3(BJ)": -0.66, "rev-vdW-DF2": -0.44, "RPBE": 0.05, "ωB97M-V on a cluster": -0.6}, {"member": "none", "note": "Its own record lists a doubt. ", "r²SCAN+rVV10": -0.59, "HSE06-D3(BJ)": -0.68, "rev-vdW-DF2": -0.44, "RPBE": 0.03}], "agreement": {"margin": 0.03, "all methods but RPBE and ωB97M-V on a cluster": {"on_each_member's_sign": {"agree": 2, "disagree": 0}, "on_each_pair's_order": {"agree": 0, "disagree": 0, "too_close_to_tell": 1}}, "all methods": {"on_each_member's_sign": {"agree": 0, "disagree": 1, "too_close_to_tell": 1}, "on_each_pair's_order": {"agree": 0, "disagree": 0, "too_close_to_tell": 1}}, "HSE06-D3(BJ) against r²SCAN+rVV10": {"on_each_member's_sign": {"agree": 2, "disagree": 0}, "on_each_pair's_order": {"agree": 0, "disagree": 0, "too_close_to_tell": 1}, "mean_difference": -0.1, "mean_absolute_difference_as_percent_of_the_mean_size": 17.5, "mean_absolute_difference_in_changes_between_members_as_percent_of_their_mean_size": 50.0}, "rev-vdW-DF2 against r²SCAN+rVV10": {"on_each_member's_sign": {"agree": 2, "disagree": 0}, "on_each_pair's_order": {"agree": 0, "disagree": 0, "too_close_to_tell": 1}, "mean_difference": 0.13, "mean_absolute_difference_as_percent_of_the_mean_size": 22.8, "mean_absolute_difference_in_changes_between_members_as_percent_of_their_mean_size": 100.0}, "RPBE against r²SCAN+rVV10": {"on_each_member's_sign": {"agree": 0, "disagree": 1, "too_close_to_tell": 1}, "on_each_pair's_order": {"agree": 0, "disagree": 0, "too_close_to_tell": 1}, "mean_difference": 0.61, "mean_absolute_difference_as_percent_of_the_mean_size": 107.0, "mean_absolute_difference_in_changes_between_members_as_percent_of_their_mean_size": 50.0}}}, {"quantity": "the reaction energy, in eV", "methods_and_checks": [{"for": ["H"], "about": "Plane-wave PAW DFT on slabs in the DFT code, with no zero-point terms. A learned potential proposed the structures, r²SCAN+rVV10 converged them, and any other method is a single point on those. This sort of step missed our check against measurements. Against 3 measured activation energies of hydrides' and HCl's sticking on Si(001) and Ge(001), with zero-point terms added and the lowest of our mechanisms for each, r²SCAN+rVV10 was off by 0.33 eV on average (98% of their mean size), and too low in each. On the same structures the error was 0.26 eV (77%) in HSE06-D3(BJ), 0.21 eV (62%) in rev-vdW-DF2, 0.19 eV (57%) in RPBE. An apparent activation energy of sticking is only a rough measure of the saddle's energy from the gas. RPBE has no dispersion term, so can put a state that dispersion binds, as it does a large adsorbed molecule, far too high. The methods' agreement is therefore also counted without it. A value “on a cluster” is a hybrid's on the slab, corrected to the named method on a cluster that is cut from it, and so isn't independent of that hybrid's."}, {"for": ["none"], "about": "Plane-wave PAW DFT on slabs in the DFT code, with no zero-point terms. A learned potential proposed the structures, r²SCAN+rVV10 converged them, and any other method is a single point on those. This sort of step missed our check against measurements. Against 3 measured activation energies of hydrides' and HCl's sticking on Si(001) and Ge(001), with zero-point terms added and the lowest of our mechanisms for each, r²SCAN+rVV10 was off by 0.33 eV on average (98% of their mean size), and too low in each. On the same structures the error was 0.26 eV (77%) in HSE06-D3(BJ), 0.21 eV (62%) in rev-vdW-DF2, 0.19 eV (57%) in RPBE. An apparent activation energy of sticking is only a rough measure of the saddle's energy from the gas. RPBE has no dispersion term, so can put a state that dispersion binds, as it does a large adsorbed molecule, far too high. The methods' agreement is therefore also counted without it."}], "members": [{"member": "H", "r²SCAN+rVV10": -1.85, "HSE06-D3(BJ)": -1.96, "rev-vdW-DF2": -1.45, "RPBE": -1.11}, {"member": "none", "note": "Its own record lists a doubt. ", "r²SCAN+rVV10": -1.69, "HSE06-D3(BJ)": -1.79, "rev-vdW-DF2": -1.32, "RPBE": -0.93}], "agreement": {"margin": 0.03, "all methods but RPBE": {"on_each_member's_sign": {"agree": 2, "disagree": 0}, "on_each_pair's_order": {"agree": 1, "disagree": 0}}, "all methods": {"on_each_member's_sign": {"agree": 2, "disagree": 0}, "on_each_pair's_order": {"agree": 1, "disagree": 0}}, "HSE06-D3(BJ) against r²SCAN+rVV10": {"on_each_member's_sign": {"agree": 2, "disagree": 0}, "on_each_pair's_order": {"agree": 1, "disagree": 0}, "mean_difference": -0.105, "mean_absolute_difference_as_percent_of_the_mean_size": 5.9, "mean_absolute_difference_in_changes_between_members_as_percent_of_their_mean_size": 6.2}, "rev-vdW-DF2 against r²SCAN+rVV10": {"on_each_member's_sign": {"agree": 2, "disagree": 0}, "on_each_pair's_order": {"agree": 1, "disagree": 0}, "mean_difference": 0.385, "mean_absolute_difference_as_percent_of_the_mean_size": 21.8, "mean_absolute_difference_in_changes_between_members_as_percent_of_their_mean_size": 18.8}, "RPBE against r²SCAN+rVV10": {"on_each_member's_sign": {"agree": 2, "disagree": 0}, "on_each_pair's_order": {"agree": 1, "disagree": 0}, "mean_difference": 0.75, "mean_absolute_difference_as_percent_of_the_mean_size": 42.4, "mean_absolute_difference_in_changes_between_members_as_percent_of_their_mean_size": 12.5}}}]}